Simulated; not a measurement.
{"material": "amorphous Be₀.₇Si₀.₃O₁.₃ on monolayer WS₂", "family": "amorphous insulators on monolayer channels", "design": {"channel": "WS2", "host": "Be", "guest": "Si", "share": 0.3, "nitrogen": 0}, "what": "one cell of amorphous Be₀.₇Si₀.₃O₁.₃", "formula": "Be42O78Si18", "method": "Quenched from the melt with the learned potential PET-MAD, which also gave the vibrations, and relaxed with its cell in r²SCAN (our DFT code). The gap with vibrations is from one snapshot, so its difference from the gap at rest is noisy. A gap is at Γ. It passes over one filled level for every 20 anions, and up to as many empty ones that are spread over fewer than ten atoms. The optical permittivity is from r²SCAN in VASP.", "check_against_measurements": {"summary": "This method failed its check, against 20 barriers for holes by photoemission on MoS₂ and WS₂ of one or more layers. A change of insulator was 1.31 eV off (root mean square), where 0.5 was allowed and predicting no change gives 1.28. The values were 1.0 eV off, and the worst, one each of TiO₂ and ZnO, 2.5 eV. Three changes of channel on silica were 0.95 eV off, against 0.57. Six conduction edges by internal photoemission were from 0.4 eV too low to 1.4 eV too high. These figures are from before hydrogen was tethered to the anions in the melt. The channel's gap, which the barrier for electrons subtracts, is unchecked, as are the density, the permittivity and the bonds.", "properties": {}}, "caveats": ["By our own rule, a cell is partly crystallised if its cations' strongest Bragg peak is over half a perfect crystal's. Glassy ones have 0.15 to 0.4 of it, and some lie between.", "The hybrid's gaps of these glasses can miss those of real films by about 2 eV either way. Silica's is 9.9 eV against a measured 8.9 (Afanas'ev and Stesmans, 2000)."], "quench_ps": 14.1, "partly_crystallised": false, "density_g_cm3": 2.356, "optical_permittivity_zz": 2.413, "gap_ev": {"r2scan": 5.481, "hse06": 6.613, "dielectric_dependent_pbe0": 9.03, "dielectric_dependent_pbe0_with_vibrations": 8.325}, "cations": {"Be": {"anions_around": 3.524, "median_bond_angstrom": 1.597}, "Si": {"anions_around": 4.0, "median_bond_angstrom": 1.623}}, "largest_force_left_ev_angstrom": 0.02, "structure_from_learned_potential": {"lattice_angstrom": [[11.465, 0.0, 0.0], [0.0, 11.465, 0.0], [0.0, 0.0, 11.465]], "sites_fractional": [["O", 0.6986, 0.6762, 0.3783], ["Be", 0.1668, 0.2401, 0.9271], ["O", 0.8675, 0.6653, 0.9581], ["O", 0.6231, 0.7022, 0.607], ["O", 0.1554, 0.2002, 0.613], ["Be", 0.8499, 0.9301, 0.6237], ["Si", 0.6612, 0.7992, 0.6998], ["Be", 0.6712, 0.2734, 0.6916], ["Be", 0.9619, 0.7065, 0.6661], ["O", 0.0289, 0.4985, 0.915], ["O", 0.8919, 0.6373, 0.2719], ["O", 0.5863, 0.126, 0.2874], ["O", 0.371, 0.1974, 0.7162], ["Be", 0.8871, 0.777, 0.8705], ["O", 0.0048, 0.3901, 0.6994], ["O", 0.8261, 0.1108, 0.8911], ["O", 0.4222, 0.4292, 0.8199], ["O", 0.9379, 0.1977, 0.0864], ["Be", 0.3115, 0.9165, 0.3308], ["O", 0.3033, 0.7886, 0.3651], ["Si", 0.392, 0.1239, 0.9828], ["Be", 0.287, 0.1774, 0.1855], ["Be", 0.2603, 0.1242, 0.6829], ["Be", 0.2239, 0.8963, 0.8247], ["O", 0.1005, 0.7402, 0.2247], ["O", 0.7224, 0.1098, 0.482], ["Si", 0.1084, 0.0638, 0.2968], ["O", 0.974, 0.035, 0.2978], ["O", 0.4085, 0.4122, 0.4647], ["Be", 0.7438, 0.2795, 0.9301], ["Si", 0.4689, 0.8886, 0.8838], ["Si", 0.1569, 0.6759, 0.1142], ["O", 0.2546, 0.1323, 0.9561], ["O", 0.1286, 0.5366, 0.1256], ["O", 0.0624, 0.6201, 0.6202], ["Be", 0.4604, 0.1218, 0.2552], ["O", 0.6427, 0.3232, 0.846], ["O", 0.144, 0.136, 0.4122], ["Si", 0.6103, 0.548, 0.0746], ["O", 0.5438, 0.4273, 0.0324], ["O", 0.1264, 0.3212, 0.0412], ["O", 0.9193, 0.8149, 0.6017], ["O", 0.5077, 0.6333, 0.1243], ["Be", 0.1687, 0.9377, 0.6538], ["Si", 0.6812, 0.1869, 0.368], ["O", 0.1521, 0.9243, 0.9371], ["Be", 0.1477, 0.0762, 0.533], ["O", 0.2927, 0.71, 0.1008], ["O", 0.7065, 0.5435, 0.1716], ["Be", 0.5491, 0.3852, 0.5116], ["Be", 0.1548, 0.0521, 0.89], ["O", 0.842, 0.4376, 0.3799], ["O", 0.394, 0.1096, 0.1255], ["O", 0.9192, 0.8838, 0.9467], ["O", 0.2085, 0.311, 0.8194], ["O", 0.478, 0.6534, 0.432], ["Si", 0.3983, 0.056, 0.4939], ["O", 0.7178, 0.2378, 0.056], ["Be", 0.1021, 0.4152, 0.3447], ["O", 0.8247, 0.511, 0.7922], ["Be", 0.7562, 0.6233, 0.2693], ["O", 0.4735, 0.8306, 0.0133], ["Be", 0.7192, 0.4241, 0.4249], ["O", 0.2025, 0.4293, 0.6229], ["Be", 0.15, 0.3187, 0.694], ["Be", 0.7976, 0.1556, 0.5924], ["Si", 0.3433, 0.3032, 0.4028], ["Be", 0.1115, 0.6309, 0.4753], ["O", 0.4219, 0.6362, 0.9164], ["O", 0.7634, 0.7381, 0.7878], ["Be", 0.9232, 0.3295, 0.6025], ["O", 0.2555, 0.4929, 0.955], ["O", 0.1538, 0.1515, 0.1904], ["O", 0.3644, 0.2442, 0.2761], ["Be", 0.9587, 0.7394, 0.2277], ["Be", 0.1586, 0.8022, 0.3361], ["O", 0.1852, 0.9436, 0.2942], ["O", 0.6384, 0.3163, 0.407], ["Be", 0.0846, 0.4872, 0.6426], ["Be", 0.7952, 0.0886, 0.7636], ["O", 0.352, 0.8464, 0.8196], ["Si", 0.3353, 0.5459, 0.8541], ["O", 0.8055, 0.0253, 0.1348], ["Be", 0.9979, 0.6342, 0.9212], ["O", 0.3997, 0.014, 0.3576], ["Si", 0.3535, 0.704, 0.4713], ["O", 0.1794, 0.8149, 0.712], ["Be", 0.8608, 0.9114, 0.0636], ["Be", 0.0516, 0.8483, 0.9639], ["Be", 0.3407, 0.2963, 0.7998], ["O", 0.2826, 0.0212, 0.5661], ["O", 0.6806, 0.1298, 0.7035], ["O", 0.7986, 0.2096, 0.2804], ["O", 0.079, 0.9657, 0.5589], ["Si", 0.5231, 0.3626, 0.9102], ["O", 0.6538, 0.5917, 0.9434], ["O", 0.5105, 0.0524, 0.5757], ["O", 0.2626, 0.6245, 0.7615], ["O", 0.0245, 0.3361, 0.2647], ["O", 0.8997, 0.8473, 0.1755], ["O", 0.3875, 0.1998, 0.4902], ["Be", 0.0269, 0.8498, 0.5239], ["Be", 0.8873, 0.9667, 0.2316], ["O", 0.7998, 0.2889, 0.628], ["Be", 0.314, 0.7628, 0.7105], ["Be", 0.4685, 0.2067, 0.6253], ["O", 0.2022, 0.0243, 0.7606], ["Be", 0.9293, 0.5391, 0.3519], ["Si", 0.6108, 0.6378, 0.4774], ["O", 0.9824, 0.2938, 0.484], ["Si", 0.8026, 0.1694, 0.1415], ["O", 0.8799, 0.3181, 0.8995], ["Si", 0.4203, 0.703, 0.0415], ["O", 0.9987, 0.7111, 0.7985], ["O", 0.3702, 0.7701, 0.5919], ["O", 0.572, 0.8494, 0.7972], ["O", 0.6334, 0.4987, 0.5025], ["O", 0.0851, 0.7636, 0.4423], ["O", 0.0558, 0.5282, 0.3984], ["O", 0.058, 0.1545, 0.8955], ["O", 0.8751, 0.057, 0.6578], ["O", 0.4648, 0.0271, 0.9125], ["Be", 0.9296, 0.4262, 0.821], ["Be", 0.9232, 0.3262, 0.3617], ["Be", 0.0585, 0.2607, 0.155], ["O", 0.2087, 0.3523, 0.4123], ["Be", 0.133, 0.6872, 0.7304], ["Si", 0.1297, 0.458, 0.0064], ["O", 0.2556, 0.5993, 0.4789], ["Si", 0.9312, 0.1906, 0.9372], ["O", 0.4359, 0.2524, 0.9367], ["O", 0.0834, 0.7168, 0.9997], ["O", 0.7108, 0.9127, 0.6312], ["O", 0.557, 0.3056, 0.6221], ["Be", 0.2774, 0.4686, 0.5171], ["Be", 0.1123, 0.2518, 0.4861], ["Be", 0.644, 0.0429, 0.5994], ["Si", 0.7711, 0.6103, 0.8704]]}, "structure_after_r2scan": {"lattice_angstrom": [[11.547, 0.195, -0.006], [0.195, 11.564, -0.024], [-0.006, -0.024, 11.257]], "sites_fractional": [["O", 0.6952, 0.671, 0.3757], ["Be", 0.1695, 0.245, 0.9265], ["O", 0.867, 0.6682, 0.9624], ["O", 0.6241, 0.7039, 0.6047], ["O", 0.1555, 0.1993, 0.6151], ["Be", 0.8467, 0.9298, 0.6216], ["Si", 0.661, 0.7999, 0.6983], ["Be", 0.6698, 0.2733, 0.6927], ["Be", 0.961, 0.7084, 0.6629], ["O", 0.0291, 0.5002, 0.9164], ["O", 0.8915, 0.6378, 0.2701], ["O", 0.5854, 0.1278, 0.2861], ["O", 0.3705, 0.1989, 0.7165], ["Be", 0.8862, 0.7774, 0.8728], ["O", 0.0033, 0.3929, 0.6963], ["O", 0.839, 0.1077, 0.8899], ["O", 0.4161, 0.4203, 0.8222], ["O", 0.9403, 0.2, 0.0862], ["Be", 0.3139, 0.9149, 0.3298], ["O", 0.3035, 0.7883, 0.3652], ["Si", 0.3979, 0.1212, 0.9827], ["Be", 0.2864, 0.1715, 0.18], ["Be", 0.2637, 0.121, 0.6829], ["Be", 0.2227, 0.8953, 0.8344], ["O", 0.0982, 0.7442, 0.2241], ["O", 0.7219, 0.1106, 0.4806], ["Si", 0.1101, 0.0638, 0.2933], ["O", 0.9771, 0.0374, 0.296], ["O", 0.4071, 0.4106, 0.4588], ["Be", 0.7471, 0.2952, 0.9292], ["Si", 0.4652, 0.8821, 0.8848], ["Si", 0.1567, 0.6764, 0.1142], ["O", 0.2613, 0.139, 0.9551], ["O", 0.1268, 0.5399, 0.1301], ["O", 0.0625, 0.6214, 0.6189], ["Be", 0.4614, 0.1143, 0.2523], ["O", 0.6439, 0.3271, 0.8419], ["O", 0.1463, 0.1342, 0.4108], ["Si", 0.6114, 0.5473, 0.0751], ["O", 0.5465, 0.4309, 0.0293], ["O", 0.1274, 0.3237, 0.0437], ["O", 0.922, 0.8189, 0.5986], ["O", 0.5078, 0.6304, 0.1307], ["Be", 0.1518, 0.9364, 0.6697], ["Si", 0.6802, 0.188, 0.3652], ["O", 0.1498, 0.9304, 0.9469], ["Be", 0.1559, 0.0718, 0.5323], ["O", 0.2916, 0.7068, 0.1026], ["O", 0.7103, 0.5376, 0.1704], ["Be", 0.5481, 0.3837, 0.5082], ["Be", 0.1591, 0.0567, 0.8963], ["O", 0.8411, 0.4409, 0.3814], ["O", 0.3942, 0.0955, 0.1261], ["O", 0.9195, 0.8833, 0.9472], ["O", 0.2051, 0.3173, 0.818], ["O", 0.476, 0.6508, 0.4325], ["Si", 0.4023, 0.0586, 0.491], ["O", 0.7223, 0.2456, 0.0524], ["Be", 0.1018, 0.4157, 0.3425], ["O", 0.8243, 0.5143, 0.7946], ["Be", 0.758, 0.619, 0.2669], ["O", 0.4725, 0.8233, 0.0157], ["Be", 0.7186, 0.424, 0.4249], ["O", 0.201, 0.4278, 0.62], ["Be", 0.1451, 0.3195, 0.6917], ["Be", 0.7979, 0.155, 0.5904], ["Si", 0.3435, 0.3033, 0.3957], ["Be", 0.1112, 0.632, 0.4728], ["O", 0.4212, 0.6282, 0.9187], ["O", 0.7633, 0.7407, 0.7886], ["Be", 0.9211, 0.328, 0.6031], ["O", 0.2558, 0.4915, 0.9622], ["O", 0.1538, 0.1498, 0.1863], ["O", 0.3621, 0.2423, 0.2674], ["Be", 0.9566, 0.7409, 0.2311], ["Be", 0.1605, 0.8052, 0.3345], ["O", 0.188, 0.9435, 0.2912], ["O", 0.6389, 0.3186, 0.4036], ["Be", 0.0824, 0.488, 0.6378], ["Be", 0.7985, 0.0882, 0.7643], ["O", 0.3473, 0.8394, 0.826], ["Si", 0.3326, 0.542, 0.8585], ["O", 0.8079, 0.0308, 0.1322], ["Be", 0.9967, 0.6349, 0.9229], ["O", 0.4029, 0.01, 0.3547], ["Si", 0.3502, 0.7001, 0.4716], ["O", 0.1709, 0.8142, 0.7233], ["Be", 0.8602, 0.9142, 0.065], ["Be", 0.0519, 0.8514, 0.9659], ["Be", 0.3319, 0.3075, 0.7825], ["O", 0.2894, 0.0265, 0.5645], ["O", 0.6825, 0.1309, 0.7061], ["O", 0.7973, 0.2098, 0.2796], ["O", 0.0837, 0.9663, 0.5598], ["Si", 0.5235, 0.356, 0.9123], ["O", 0.654, 0.5996, 0.946], ["O", 0.5132, 0.0566, 0.5759], ["O", 0.2574, 0.6219, 0.7665], ["O", 0.0231, 0.339, 0.2637], ["O", 0.8954, 0.8502, 0.1813], ["O", 0.3897, 0.2009, 0.4845], ["Be", 0.0299, 0.8535, 0.5231], ["Be", 0.8886, 0.9721, 0.2325], ["O", 0.7997, 0.2869, 0.6279], ["Be", 0.3063, 0.7578, 0.7169], ["Be", 0.4701, 0.206, 0.6248], ["O", 0.2041, 0.0223, 0.7642], ["Be", 0.9284, 0.5394, 0.3519], ["Si", 0.6088, 0.6349, 0.4765], ["O", 0.9824, 0.292, 0.4842], ["Si", 0.8058, 0.1735, 0.1384], ["O", 0.8814, 0.3199, 0.8959], ["Si", 0.4196, 0.6984, 0.0446], ["O", 0.9938, 0.7095, 0.798], ["O", 0.3617, 0.7621, 0.5967], ["O", 0.5665, 0.8443, 0.7944], ["O", 0.6309, 0.4971, 0.5049], ["O", 0.0872, 0.7655, 0.4413], ["O", 0.0539, 0.5279, 0.4001], ["O", 0.0641, 0.161, 0.8949], ["O", 0.8746, 0.0538, 0.6541], ["O", 0.463, 0.0198, 0.9084], ["Be", 0.93, 0.429, 0.8207], ["Be", 0.9249, 0.3303, 0.3628], ["Be", 0.0585, 0.2617, 0.154], ["O", 0.2089, 0.3521, 0.4077], ["Be", 0.1279, 0.6861, 0.7354], ["Si", 0.1296, 0.4592, 0.0101], ["O", 0.2546, 0.5974, 0.4737], ["Si", 0.9351, 0.1928, 0.9348], ["O", 0.4567, 0.2427, 0.9535], ["O", 0.0855, 0.7178, 0.9959], ["O", 0.7099, 0.9132, 0.6322], ["O", 0.555, 0.3039, 0.6204], ["Be", 0.275, 0.4668, 0.5122], ["Be", 0.111, 0.247, 0.4863], ["Be", 0.6454, 0.0458, 0.6008], ["Si", 0.7712, 0.6151, 0.8736]]}, "run_times": ["r²SCAN and HSE06 on the channel in our DFT code, 2 runs (3 to 12 atoms): 22 to 28 s each on 16 vCPUs (AMD EPYC, Intel Xeon).", "melt, quench and vibrations of the glass with PET-MAD, 6 runs (138 atoms): 3,272 to 3,628 s each on 4 vCPUs (AMD EPYC).", "r²SCAN relaxation of the glass in our DFT code, 6 runs (138 atoms): 117 to 315 s each on 16 vCPUs (AMD EPYC).", "levels of the glass in our DFT code, once with HSE06 and twice with dielectric-dependent PBE0, 6 runs (138 atoms): 166 to 280 s each on 16 vCPUs (AMD EPYC, Intel Xeon).", "melt and quench of the film with PET-MAD, 16 runs (159 atoms): 1,668 to 4,202 s each on 4 vCPUs (AMD EPYC, Intel Xeon).", "relaxation of the sheet on the film with PET-MAD and D3, 16 runs (195 atoms): 290 to 954 s each on 4 vCPUs (AMD EPYC, Intel Xeon).", "r²SCAN+rVV10 relaxation of the stack in our DFT code, 16 runs (195 atoms): 58 to 148 s each on 16 vCPUs (AMD EPYC, Intel Xeon)."]}